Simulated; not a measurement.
{"formula": "Li5TiCl8", "space_group": "Cmmm", "property": "magnetic ground state among collinear orders", "method": {"name": "r²SCAN+U (U = 1.4 eV on Ti)", "program": "dft", "known_error": "On oxides and halides with a U in our tests, it told rightly whether a magnet has a net moment or is an antiferromagnet in 158 of 184, missed measured ordered moments by 0.3 μB on average, and gave an order to 10 of 11 that really have none. Its competing phases and elements may have used any of our builds. Put on one zero, their energies agreed within 0.13 meV per atom in nine of ten, but about one magnetic run in fifty ended in another state."}, "notes": ["The moments are spins alone, and a site's is that within a sphere whose radius is about 0.4 of its atom's shortest bond.", "In our tests on five chlorides and bromides, the gap in r²SCAN with a U was up to 1.5 eV too narrow.", "A U can give moments to a compound with one d electron that really has none, as it does the metal SrVO₃, and VO₂, whose ions really pair."], "caution": "Some of these results are doubtful; see the notes after them.", "structure": {"cell": {"a": 7.241, "b": 10.342, "c": 7.253}, "sites": [["Li", "2a", 0, 0, 0], ["Li", "8m", 0.25, 0.25, 0.2327], ["Ti", "2d", 0, 0, 0.5], ["Cl", "4i", 0, 0.2427, 0], ["Cl", "4j", 0, 0.2381, 0.5], ["Cl", "8o", 0.2372, 0, 0.2633]], "relaxed_in": "r²SCAN+U (U = 1.4 eV on Ti)", "starting_structure": "a calculated one, made by putting other elements into a structure from the Materials Project or the Crystallography Open Database and relaxing it with the learned potential PET-OMat"}, "values": {"magnetic_order": "antiferromagnetic", "kind_of_order_is_decided_in_this_method": false, "net_moment_μB_per_formula_unit": 0.0, "site_moments_μB": {"Ti": [0.84, -0.84]}, "list_of_orders": [{"order": "the ground state's order (spins opposed in all of the Ti–Ti pairs at 6.31 Å and half at 7.25 Å)", "energy_meV_per_magnetic_atom": -0.5}, {"order": "spins opposed in all of the Ti–Ti pairs at 6.31 Å and none at 7.25 Å", "energy_meV_per_magnetic_atom": -0.5}, {"order": "spins opposed in half of the Ti–Ti pairs at 6.31 Å and all at 7.25 Å", "energy_meV_per_magnetic_atom": -0.3}, {"order": "spins opposed in half of the Ti–Ti pairs at 6.31 Å and half at 7.25 Å", "energy_meV_per_magnetic_atom": -0.2}, {"order": "parallel spins", "energy_meV_per_magnetic_atom": 0}]}, "ground_state": {"method": "r²SCAN+U", "program": "dft", "energy_above_hull_meV_per_atom": 0}, "notes_on_the_results": {"notes": ["By their coarse meshes of k-points, the list's energies can be several meV off.", "The lowest orders that were compared lie within 1 meV per magnetic atom of each other, so in this method the crystal would order only below about 10 K, if at all, unless other pairs of spins couple more strongly.", "The magnetic order is undecided, since the lowest states are too close to rank with confidence. One of them has a net moment of 1.0 μB per formula unit, and the values are for another. Spins are opposed in all of the Ti–Ti pairs at 6.31 Å and in half at 7.25 Å. With its spins parallel, the net moment is 1.00 μB per formula unit, which counts the spin outside the spheres too.", "This is the lowest state found from seven collinear starts. The list's distances and energies, per Ti, are from rougher runs with fewer k-points, on the structure relaxed from parallel spins. With the full k-points, and relaxed only where that promised a gain, this state lies 0.5 meV per Ti below parallel spins. Relaxing this order promised next to no gain, so its structure is the one to which the parallel start relaxed. The gap depends on the order: in r²SCAN+U and on the same k-points, another state, with a net moment of 1.0 μB per formula unit, has a gap that is 0.18 eV narrower. The list leaves out further states, from 0.0 up.", "The electrons with a U may settle in several states, and this is the lowest that a search found in this cell."]}}